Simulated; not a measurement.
{"formula": "NaSrCuF6", "space_group": "P312", "property": "band gap", "method": {"name": "HSE06, without phonons or spin–orbit coupling", "program": "dft", "known_error": "In our tests on 44 magnetic insulators of 3d metals, HSE06 missed the measured gap, mostly an edge of absorption, by 0.7 eV on average, and was usually too wide."}, "notes": ["Whether the gap is direct is judged in the zone of the magnetic cell, which is twice as large as the crystal's primitive cell and folds its bands.", "Excitations within a partly filled d shell can absorb light far below this gap.", "The remaining notes are on the crystal's structure and ground state.", "r²SCAN can choose the wrong magnetic order, or give one to a crystal that really has none."], "values": {"band_gap_eV": 4.34, "gap_type": "direct", "least_direct_gap_eV": 4.34}, "structure": {"cell": {"a": 5.434, "c": 5.068}, "sites": [["Na", "1a", 0, 0, 0], ["Sr", "1d", "1/3", "2/3", 0.5], ["Cu", "1e", "2/3", "1/3", 0], ["F", "6l", 0.3799, 0.0489, 0.7858]], "relaxed_in": "r²SCAN", "starting_structure": "a calculated one from the Alexandria database"}, "ground_state": {"method": "r²SCAN", "program": "dft", "energy_above_hull_meV_per_atom": 4, "band_gap_eV": 2.3, "magnetic_order": "antiferromagnetic"}, "run_times": {"this_property": ["HSE06 single point with band energies (18 atoms, 32 k-points, bands at 3 k-points, spin-polarised): 49 s on 16 vCPUs (Intel Xeon)."]}}